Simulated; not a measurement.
{"formula": "Am2(CO3)2(C2O4)·2H2O", "space_group": "Amm2", "property": "refractive index and optical absorption", "method": {"name": "r²SCAN by independent particles, moved to HSE06's gap, without excitons, local fields, phonons or spin–orbit coupling", "program": "dft", "known_error": "We have no test on magnets, and in our tests on 54 other crystals with direct gaps over 1.2 eV, it missed the refractive index measured below the gap by 3% on average."}, "notes": ["Spin–orbit coupling, which is left out, splits a partly filled f shell, and may change the gap and this spectrum markedly.", "The onsets share the error of HSE06's gap. We have no test on such magnets, and in our tests on four magnetic dioxides of actinides HSE06 missed the measured gap by 0.3 eV on average.", "Coordinates of k are in the reciprocal axes of the conventional cell.", "The remaining notes are on the crystal's structure and ground state.", "Nearly all the compounds of Am from which the hull is built are copies of like elements' compounds, so a missing competing phase is likelier than usual.", "A partly filled 5f shell has several states in r²SCAN, and a calculation can end in one that is up to 0.1 eV per atom above the lowest, with another gap and another ranking of the magnetic orders. In our tests against measurement, r²SCAN bound trivalent americium too weakly, by about 0.8 eV for each Am atom, and tetravalent by 0.4. So it can make americium divalent where it really isn't.", "The ground state's moments on americium are the spins alone, without the orbital moments that spin–orbit coupling brings. In trivalent americium, the usual kind, the orbital moment cancels the spin, so americium may really have no moment.", "r²SCAN puts the filled 5f levels of americium too high and the empty ones too low, so the real gap may be much wider than r²SCAN's, as it was by 1.5 to 2 eV in our tests of three dioxides.", "r²SCAN can choose the wrong magnetic order, or give one to a crystal that really has none."], "caution": "Some of these results are doubtful; see the notes after them.", "values": {"refractive_index_at_long_wavelengths": 1.56, "electronic_permittivity": 2.43, "refractive_index_at_589_nm": 1.58, "refractive_index_at_589_nm_by_polarisation": {"along a": 1.6, "along b": 1.57, "along c": 1.57}, "birefringence_at_long_wavelengths": 0.018, "birefringence_at_589_nm": 0.03, "abbe_number": 34, "onset_of_direct_absorption_at_1_per_μm_eV": 3.44, "onset_above_band_gap_eV": 0.09, "onset_of_direct_absorption_at_10_per_μm_eV": 6.38, "direct_absorption_at_589_nm_per_μm": 0, "efficiency_of_an_ideal_solar_cell_0.5_μm_thick_by_direct_absorption_percent": 1.4}, "structure": {"cell": {"a": 4.864, "b": 15.49, "c": 8.065}, "sites": [["Am", "4d", 0, 0.2077, 0], ["H", "4d", 0, 0.0958, 0.3979], ["H", "4d", 0, 0.0961, 0.5975], ["C", "2a", 0, 0, 0.0942], ["C", "2a", 0, 0, 0.9002], ["C", "4e", 0.5, 0.2302, 0.8104], ["O", "4d", 0, 0.0721, 0.1651], ["O", "4d", 0, 0.0722, 0.8298], ["O", "4d", 0, 0.1313, 0.4974], ["O", "4e", 0.5, 0.191, 0.9531], ["O", "8f", 0.2671, 0.2489, 0.7484]], "relaxed_in": "r²SCAN", "starting_structure": "a guess, made by putting other elements into another crystal's structure, with its cell estimated from like compounds, by learned potentials and a fit to DFT's volumes"}, "ground_state": {"method": "r²SCAN", "program": "dft", "energy_above_hull_meV_per_atom": 0, "magnetic_order": "ferromagnetic", "kind_of_order_is_decided_in_this_method": false}, "notes_on_the_results": {"notes": ["Every transition is moved up by 3.03 eV, which makes the least direct gap 3.43 eV, as in HSE06. The band gap in HSE06 is 3.35 eV, and without phonons nothing is absorbed between the two.", "The transition across r²SCAN's least direct gap, at the zone-boundary point k = (0.5, 1, 0), is forbidden or nearly so: its Kane energy 2|p|²/m is under 0.01 eV. No transition at that point up to 3.0 eV higher has a mean Kane energy of 1 eV.", "Some polarisation reaches 1 per μm at 3.43 eV, and at 3.66 eV all of them do, a spread of 0.23 eV. By axis, it is first reached at 3.43 eV along a, 3.66 eV along b and 3.51 eV along c.", "Up to 10 eV, the mean ε₂, smoothed by 0.1 eV, has peaks of 0.51 at 3.9 eV, 0.17 at 5.5 eV, 0.90 at 6.5 eV and 1.9 at 8.8 eV.", "The shift exceeds the gap that it corrects, so the strength of the absorption near the edge is uncertain. Where that absorption is strong, the index is uncertain too, even at long wavelengths. In a magnet one shift for all transitions is crude, and those within an ion's own shell, which colour many such crystals, are missing. With Am, spin–orbit coupling could lower the edge by anything from almost nothing to about 1.2 eV, and no value from this spectrum is corrected for that. If p, d or f levels of Am form a band edge, spin–orbit coupling mixes them, which can brighten a weak or forbidden transition, though not one that parity forbids, and can shrink the spread between polarisations. r²SCAN misplaces the f levels of Am, so the transitions from or to them are unreliable.", "The remaining notes are on the crystal's structure and ground state.", "The magnetic order is undecided, since the lowest states are too close to rank with confidence.", "The gap depends on the order: in r²SCAN and on the same k-points, another state, with opposed spins and no net moment, has a gap that is 0.06 eV wider."]}, "run_times": {"this_property": ["HSE06 single point with band energies, 2 runs (22 atoms, 32 k-points, bands at 2 k-points, spin-polarised): 3.2 to 7.0 min each on 16 vCPUs (Intel Xeon).", "PBEsol+U single point, 3 runs (22 atoms, 9 k-points, spin-polarised): 26 to 45 s each on 4 vCPUs (Intel Xeon), summing to 1.8 min.", "PBEsol+U search for the lowest filling of the orbitals (22 atoms, 9 k-points, spin-polarised, light settings): 5.5 min on 4 vCPUs (Intel Xeon).", "r²SCAN single point with independent-particle optics, 2 runs (22 atoms, 128 k-points, spin-polarised): 96 s (1 k-point for the optics, 50 empty bands) and 9.1 min (90 empty bands, k·p interpolation between the k-points) on 16 vCPUs (Intel Xeon).", "Together these used 6.1 vCPU-hours."]}}